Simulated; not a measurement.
{"formula": "CoRhSb2", "space_group": "P-3m1", "property": "relaxed structure and formation energy", "method": {"name": "r²SCAN", "program": "dft", "known_error": "On magnetic metals in our tests, it missed measured formation enthalpies by 0.08 eV per atom and volumes by 2% on average. Its competing phases and elements may have used any of our builds. Put on one zero, their energies agreed within 0.13 meV per atom in nine of ten, but about one magnetic run in fifty ended in another state."}, "notes": ["A learned potential took the relaxation's first steps, and DFT finished it. No distortion of lower symmetry was looked for, except any that an order of spins or orbitals brings, so the crystal may be unstable against one.", "The values with spin–orbit coupling rest on a further run, with no atom moved and the spins started along c. All the others leave it out.", "The hull is built from a list of measured and predicted phases of these elements, in the same method. Most of those were relaxed by a learned potential and then loosely by DFT, which in a few left the potential's cell as it was.", "In our tests the cohesive energies of 22 transition metals missed by 0.4 eV per atom on average, and a compound carries its elements' errors in proportion.", "The states at the Fermi level are averaged over about 0.1 eV.", "Our list of phases has no other structure of this formula, so none was compared.", "r²SCAN puts the magnetic metals Cr, Fe and Co too low in energy beside many of their compounds, so one that has been made can seem unstable, most of all where that element is among its competing phases. In our tests, the formation energies of CoSb, Co₂P, Zr₂Co, HfCo₂, FeGe, FeSi and Cr₃Si lay about 0.1 to 0.2 eV per atom above measured ones, but those of Pt's alloys with Cr or Fe (CrPt₃, FePt, FePt₃ and Fe₃Pt) lay about as far below."], "caution": "Some of these results are doubtful; see the notes after them.", "values": {"formation_energy_eV_per_atom": -0.266, "energy_above_hull_meV_per_atom": 113, "cohesive_energy_eV_per_atom": 4.08, "band_gap_eV": 0.0, "states_at_fermi_level_per_eV_per_atom": 0.47, "unenhanced_sommerfeld_coefficient_mJ_per_K2_per_mol_of_atoms": 1.11, "density_g_per_cm3": 9.4, "volume_Å3_per_atom": 17.89, "magnetic_order": "antiferromagnetic", "kind_of_order_is_decided_in_this_method": true, "net_moment_μB_per_formula_unit": 0.0, "formation_energy_with_spin_orbit_eV_per_atom": -0.26, "band_gap_with_spin_orbit_eV": 0.0, "states_at_fermi_level_with_spin_orbit_per_eV_per_atom": 0.48, "dimensions_of_bonding": 3, "is_polar": false, "nearest_neighbours_Å": {"Co–Sb": 2.59, "Rh–Sb": 2.68}, "neighbours": {"Co": "6 Sb at 2.59 Å and 2 Rh at 2.70 Å", "Rh": "6 Sb at 2.68 Å and 2 Co at 2.70 Å", "Sb": "3 Co at 2.59 Å and 3 Rh at 2.68 Å"}, "shortest_distances_of_other_pairs_Å": {"Sb–Sb": 3.38, "Co–Co": 3.92, "Rh–Rh": 3.92}, "lowest_mixture_of_other_formulas": [{"formula": "RhSb2", "space_group": "P2_1/c", "share_of_atoms": 0.75, "formation_energy_eV_per_atom": -0.505, "structure_is_from": "the Materials Project"}, {"formula": "Co", "share_of_atoms": 0.25}], "energy_above_that_mixture_meV_per_atom": 113}, "structure": {"cell": {"a": 3.915, "c": 5.392}, "sites": [["Co", "1a", 0, 0, 0], ["Rh", "1b", 0, 0, 0.5], ["Sb", "2d", "1/3", "2/3", 0.2333]], "relaxed_in": "r²SCAN", "before_relaxation": {"source": "a calculated one from the Open Quantum Materials Database", "space_group": "P-3m1", "cell": {"a": 3.939, "c": 5.416}, "sites": [["Co", "1a", 0, 0, 0], ["Rh", "1b", 0, 0, 0.5], ["Sb", "2d", "1/3", "2/3", 0.2323]]}}, "notes_on_the_results": {"notes": ["The formation energy is relative to ferromagnetic fcc Co (lower in r²SCAN than its usual form), fcc Rh and rhombohedral Sb.", "Only some starts reach its moments, and DFT often gives such a metal moments that the real one lacks, so this one's may not be real."]}, "run_times": {"relaxation_and_ground_state": ["The learned potential PET-OMat, first guess at the structure, which DFT may not use (4 atoms): 11 s on 4 vCPUs (AMD EPYC).", "r²SCAN single point, 9 runs: from 7 s (4 atoms, 144 k-points, spin-polarised) to 19 s (8 atoms, 400 k-points, spin-polarised, light settings) on 4 vCPUs (AMD EPYC), summing to 94 s.", "r²SCAN single point, 4 runs (spin-polarised): from 12 s (8 atoms, 432 k-points, light settings) to 58 s (8 atoms, 1,950 k-points) on 16 vCPUs (AMD EPYC), summing to 2.2 min.", "r²SCAN relaxation, 2 runs (4 atoms, 700 k-points, 5 steps): 9 to 11 s each on 4 vCPUs (AMD EPYC).", "r²SCAN relaxation, 3 runs: from 11 s (4 atoms, 3,900 k-points, 3 steps) to 18 s (8 atoms, 280 k-points, spin-polarised, 5 steps) on 16 vCPUs (AMD EPYC), summing to 43 s.", "r²SCAN single point with band energies (8 atoms, 1,950 k-points, bands at 420 k-points, spin-polarised): 55 s on 16 vCPUs (AMD EPYC).", "r²SCAN single point with density of states (8 atoms, 144 k-points, 1,152-point k-mesh for the density of states, spin-polarised): 15 s on 16 vCPUs (AMD EPYC).", "r²SCAN+SOC single point with density of states (8 atoms, 144 k-points, 1,152-point k-mesh for the density of states): 69 s on 16 vCPUs (AMD EPYC).", "Together these used 92 vCPU-minutes."]}}